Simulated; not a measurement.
{"formula": "Y2NiGa", "space_group": "P4/mmm", "property": "relaxed structure and formation energy", "method": {"name": "r²SCAN", "program": "dft", "known_error": "On magnetic metals in our tests, it missed measured formation enthalpies by 0.08 eV per atom and volumes by 2% on average. Its competing phases and elements may have used any of our builds. Put on one zero, their energies agreed within 0.13 meV per atom in nine of ten, but about one magnetic run in fifty ended in another state."}, "notes": ["A learned potential took the relaxation's first steps, and DFT finished it. No distortion of lower symmetry was looked for, except any that an order of spins or orbitals brings, so the crystal may be unstable against one.", "The hull is built from a list of measured and predicted phases of these elements, in the same method. Most of those were relaxed by a learned potential and then loosely by DFT, which in a few left the potential's cell as it was.", "In our tests the cohesive energies of 22 transition metals missed by 0.4 eV per atom on average, and a compound carries its elements' errors in proportion.", "The states at the Fermi level are averaged over about 0.1 eV.", "The formation energy is relative to hcp Y (ferromagnetic in r²SCAN, unlike the real metal; the moments lower that metal by about 40 meV per Y atom), ferromagnetic fcc Ni and α-Ga."], "caution": "Some of these results are doubtful; see the notes after them.", "values": {"formation_energy_eV_per_atom": -0.482, "energy_above_hull_meV_per_atom": 87, "cohesive_energy_eV_per_atom": 4.42, "band_gap_eV": 0.0, "states_at_fermi_level_per_eV_per_atom": 0.49, "unenhanced_sommerfeld_coefficient_mJ_per_K2_per_mol_of_atoms": 1.16, "density_g_per_cm3": 6.05, "volume_Å3_per_atom": 21.03, "magnetic_order": "antiferromagnetic", "kind_of_order_is_decided_in_this_method": false, "net_moment_μB_per_formula_unit": 0.0, "dimensions_of_bonding": 3, "is_polar": false, "nearest_neighbours_Å": {"Y–Ni": 2.94, "Y–Ga": 3.09}, "neighbours": {"Y": "4 Ni at 2.94 Å, 4 Ga at 3.09 Å and 5 Y (1 at 3.30 and 4 at 3.44 Å)", "Ni": "8 Y at 2.94 Å [cube]", "Ga": "8 Y at 3.09 Å"}, "shortest_distances_of_other_pairs_Å": {"Ni–Ni": 3.44, "Ga–Ga": 3.44, "Ni–Ga": 3.55}, "lowest_mixture_of_other_formulas": [{"formula": "YGa", "space_group": "Cmcm", "share_of_atoms": 0.5, "formation_energy_eV_per_atom": -0.764, "structure_is_from": "the Materials Project"}, {"formula": "YNi", "space_group": "Pnma", "share_of_atoms": 0.5, "formation_energy_eV_per_atom": -0.374, "structure_is_from": "the Materials Project"}], "energy_above_that_mixture_meV_per_atom": 87}, "structure": {"cell": {"a": 3.441, "c": 7.105}, "sites": [["Y", "2g", 0, 0, 0.232], ["Ni", "1c", 0.5, 0.5, 0], ["Ga", "1d", 0.5, 0.5, 0.5]], "relaxed_in": "r²SCAN", "before_relaxation": {"source": "a calculated one from the Alexandria database", "space_group": "P4/mmm", "cell": {"a": 3.444, "c": 7.196}, "sites": [["Y", "2g", 0, 0, 0.2315], ["Ni", "1c", 0.5, 0.5, 0], ["Ga", "1d", 0.5, 0.5, 0.5]]}}, "notes_on_the_results": {"notes": ["Another structure of this formula, one from Alexandria in space group P2_1/m, lies 44 meV per atom below the crystal. That structure has a formation energy of −0.526 eV per atom and 21.9 Å³ per atom, and is listed with 8 atoms in its primitive cell. On its own mesh of k-points, that structure's gap is zero in r²SCAN.", "The magnetic order is undecided, since the lowest states are too close to rank with confidence. Only some starts reach its moments, and DFT often gives such a metal moments that the real one lacks, so this one's may not be real."]}, "run_times": {"relaxation_and_ground_state": ["The learned potential PET-OMat, first guess at the structure, which DFT may not use (4 atoms): 6 s on 4 vCPUs (AMD EPYC).", "r²SCAN single point, 13 runs: from 5 s (4 atoms, 384 k-points, light settings) to 34 s (8 atoms, 250 k-points, spin-polarised, light settings) on 4 vCPUs (Intel Xeon), summing to 2.9 min.", "r²SCAN single point (8 atoms, 1,280 k-points, spin-polarised): 10 s on 16 vCPUs (AMD EPYC).", "r²SCAN relaxation (4 atoms, 432 k-points, 5 steps): 9 s on 4 vCPUs (Intel Xeon).", "r²SCAN relaxation, 4 runs: from 6 s (4 atoms, 2,560 k-points, 5 steps) to 37 s (8 atoms, 1,280 k-points, spin-polarised, 4 steps) on 16 vCPUs, summing to 95 s.", "r²SCAN single point with band energies (8 atoms, 1,280 k-points, bands at 144 k-points, spin-polarised): 11 s on 16 vCPUs (AMD EPYC).", "Together these used 43 vCPU-minutes."]}}